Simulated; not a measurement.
{"material": "amorphous Be₀.₇Ta₀.₃O₀.₈₈N₀.₃₈ on 4H-SiC", "family": "amorphous insulators on GaN and silicon carbide", "design": {"channel": "4H-SiC", "host": "Be", "guest": "Ta", "share": 0.3, "nitrogen": 0.3}, "what": "one periodic stack of amorphous Be₀.₇Ta₀.₃O₀.₈₈N₀.₃₈ and 4H-SiC(0001), with two interfaces", "formula": "Be38Ta16C120H24N24O54Si120", "method": "Quenched from the melt with the learned potential PET-MAD, and partly relaxed in r²SCAN with the channel's inner planes held. The barriers use this stack's line-up, HSE06 edges for the channel, and dielectric-dependent PBE0 edges for the vibrating glass. The channel is two mirrored halves, whose backs are capped with hydrogen and face each other across a gap.", "check_against_measurements": {"summary": "Barriers for holes were compared with 18 photoemission values from three groups, mostly of simple oxides on GaN. A change of insulator within one group's values was 0.63 eV off, against 1.03 eV for predicting no change, but among the metal oxides alone it was hardly better than predicting no change. Barriers for electrons failed the same check (1.6 eV off, no better than no change), and oxynitrides, the interface's own dipole and the other properties are unchecked.", "properties": {"barrier for holes": {"bar": "missed, with an error in a change of 0.63 eV, where 0.5 was allowed and predicting no change gives 1.03", "least_change_taken_as_resolved": "0.65 eV"}}, "failed": {"barrier for electrons": "an error in a change of 1.63 eV, against a bar of 0.50 and 1.60 for predicting no change"}}, "known_limit": "Against 12 measured cases on GaN and SiC, ten of this method's conduction edges were within about 0.8 eV, as often high as low. MgO's was about 3 eV too low, and that of an oxide of Al and Ti 1.5 eV too high. So a change in the barrier for electrons between insulators was no better than predicting none.", "caveats": ["By our own rule, a cell is partly crystallised if its cations' strongest Bragg peak is over half a perfect crystal's. Glassy ones have 0.15 to 0.4 of it, and some lie between.", "The hybrid's gaps of these glasses can miss those of real films by about 2 eV either way. Silica's is 9.9 eV against a measured 8.9 (Afanas'ev and Stesmans, 2000), and MgO's barriers on GaN are 2.3 eV for holes and 0.1 for electrons, against a measured 1.2 and 2.8 (Supardan and colleagues, 2019)."], "quench_ps": 13.8, "partly_crystallised": false, "strongest_bragg_peak_of_the_cations": 0.128, "barriers_ev": {"electrons": 0.043, "holes": 1.522}, "r2scan_gap_at_one_k_point_ev": 2.218, "largest_force_left_ev_angstrom": 0.146, "structure_from_learned_potential": {"lattice_angstrom": [[9.228, 5.328, 0.0], [-9.228, 5.328, 0.0], [0.0, 0.0, 44.4]], "sites_fractional": [["Si", 0.9982, 0.5002, 0.6147], ["Si", 0.1679, 0.8375, 0.6198], ["Si", 0.0014, 0.0041, 0.6181], ["Si", 0.1643, 0.334, 0.6158], ["Si", 0.3256, 0.6615, 0.6164], ["Si", 0.3384, 0.169, 0.6196], ["Si", 0.4999, 0.5054, 0.6158], ["Si", 0.6692, 0.8377, 0.6164], ["Si", 0.5077, 0.0034, 0.6195], ["Si", 0.6648, 0.336, 0.6165], ["Si", 0.8314, 0.6697, 0.6161], ["Si", 0.8353, 0.1691, 0.6161], ["C", 0.1652, 0.6707, 0.6031], ["C", 0.3367, 0.9997, 0.6047], ["C", 0.1692, 0.1679, 0.6038], ["C", 0.3308, 0.4994, 0.6019], ["C", 0.4979, 0.8316, 0.6044], ["C", 0.4997, 0.3368, 0.6032], ["C", 0.6678, 0.6714, 0.6018], ["C", 0.8349, 0.002, 0.6024], ["C", 0.6684, 0.1702, 0.6031], ["C", 0.8315, 0.5022, 0.6024], ["C", 0.0017, 0.8366, 0.6043], ["C", 0.9989, 0.334, 0.6013], ["Si", 0.1668, 0.6684, 0.5605], ["Si", 0.334, 0.9996, 0.5617], ["Si", 0.1673, 0.1666, 0.5611], ["Si", 0.3327, 0.4996, 0.56], ["Si", 0.4994, 0.8331, 0.5611], ["Si", 0.4994, 0.3334, 0.5607], ["Si", 0.667, 0.6678, 0.5599], ["Si", 0.8338, 0.0001, 0.5603], ["Si", 0.6665, 0.1672, 0.5606], ["Si", 0.8325, 0.5001, 0.5601], ["Si", 0.0008, 0.8344, 0.5611], ["Si", 0.9995, 0.333, 0.5597], ["C", 0.1667, 0.5, 0.5465], ["C", 0.3333, 0.8333, 0.5465], ["C", 0.1667, 1.0, 0.5465], ["C", 0.3333, 0.3333, 0.5465], ["C", 0.5, 0.6667, 0.5465], ["C", 0.5, 0.1667, 0.5465], ["C", 0.6667, 0.5, 0.5465], ["C", 0.8333, 0.8333, 0.5465], ["C", 0.6667, 1.0, 0.5465], ["C", 0.8333, 0.3333, 0.5465], ["C", 0.0, 0.6667, 0.5465], ["C", 0.0, 0.1667, 0.5465], ["Si", 0.1667, 0.5, 0.5038], ["Si", 0.3333, 0.8333, 0.5038], ["Si", 0.1667, 1.0, 0.5038], ["Si", 0.3333, 0.3333, 0.5038], ["Si", 0.5, 0.6667, 0.5038], ["Si", 0.5, 0.1667, 0.5038], ["Si", 0.6667, 0.5, 0.5038], ["Si", 0.8333, 0.8333, 0.5038], ["Si", 0.6667, 1.0, 0.5038], ["Si", 0.8333, 0.3333, 0.5038], ["Si", 0.0, 0.6667, 0.5038], ["Si", 0.0, 0.1667, 0.5038], ["C", 0.1667, 0.6667, 0.4896], ["C", 0.3333, 0.0, 0.4896], ["C", 0.1667, 0.1667, 0.4896], ["C", 0.3333, 0.5, 0.4896], ["C", 0.5, 0.8333, 0.4896], ["C", 0.5, 0.3333, 0.4896], ["C", 0.6667, 0.6667, 0.4896], ["C", 0.8333, 0.0, 0.4896], ["C", 0.6667, 0.1667, 0.4896], ["C", 0.8333, 0.5, 0.4896], ["C", 0.0, 0.8333, 0.4896], ["C", 0.0, 0.3333, 0.4896], ["Si", 0.1667, 0.6667, 0.4471], ["Si", 0.3333, 0.0, 0.4471], ["Si", 0.1667, 0.1667, 0.4471], ["Si", 0.3333, 0.5, 0.4471], ["Si", 0.5, 0.8333, 0.4471], ["Si", 0.5, 0.3333, 0.4471], ["Si", 0.6667, 0.6667, 0.4471], ["Si", 0.8333, 0.0, 0.4471], ["Si", 0.6667, 0.1667, 0.4471], ["Si", 0.8333, 0.5, 0.4471], ["Si", 0.0, 0.8333, 0.4471], ["Si", 0.0, 0.3333, 0.4471], ["C", 1.0, 0.5, 0.433], ["C", 0.1667, 0.8333, 0.433], ["C", 0.0, 0.0, 0.433], ["C", 0.1667, 0.3333, 0.433], ["C", 0.3333, 0.6667, 0.433], ["C", 0.3333, 0.1667, 0.433], ["C", 0.5, 0.5, 0.433], ["C", 0.6667, 0.8333, 0.433], ["C", 0.5, 1.0, 0.433], ["C", 0.6667, 0.3333, 0.433], ["C", 0.8333, 0.6667, 0.433], ["C", 0.8333, 0.1667, 0.433], ["Si", 1.0, 0.5, 0.3904], ["Si", 0.1667, 0.8333, 0.3904], ["Si", 0.0, 0.0, 0.3904], ["Si", 0.1667, 0.3333, 0.3904], ["Si", 0.3333, 0.6667, 0.3904], ["Si", 0.3333, 0.1667, 0.3904], ["Si", 0.5, 0.5, 0.3904], ["Si", 0.6667, 0.8333, 0.3904], ["Si", 0.5, 1.0, 0.3904], ["Si", 0.6667, 0.3333, 0.3904], ["Si", 0.8333, 0.6667, 0.3904], ["Si", 0.8333, 0.1667, 0.3904], ["C", 0.1667, 0.6667, 0.3762], ["C", 0.3333, 0.0, 0.3762], ["C", 0.1667, 0.1667, 0.3762], ["C", 0.3333, 0.5, 0.3762], ["C", 0.5, 0.8333, 0.3762], ["C", 0.5, 0.3333, 0.3762], ["C", 0.6667, 0.6667, 0.3762], ["C", 0.8333, 0.0, 0.3762], ["C", 0.6667, 0.1667, 0.3762], ["C", 0.8333, 0.5, 0.3762], ["C", 0.0, 0.8333, 0.3762], ["C", 0.0, 0.3333, 0.3762], ["H", 0.1667, 0.6667, 0.3521], ["H", 0.3333, 0.0, 0.3521], ["H", 0.1667, 0.1667, 0.3521], ["H", 0.3333, 0.5, 0.3521], ["H", 0.5, 0.8333, 0.3521], ["H", 0.5, 0.3333, 0.3521], ["H", 0.6667, 0.6667, 0.3521], ["H", 0.8333, 0.0, 0.3521], ["H", 0.6667, 0.1667, 0.3521], ["H", 0.8333, 0.5, 0.3521], ["H", 0.0, 0.8333, 0.3521], ["H", 0.0, 0.3333, 0.3521], ["Si", 0.9984, 0.4985, 0.9998], ["Si", 0.1651, 0.8334, 0.0024], ["Si", 0.0002, 0.9988, 0.0019], ["Si", 0.1665, 0.3293, 0.0004], ["Si", 0.3304, 0.6621, 0.0009], ["Si", 0.3334, 0.1664, 0.9986], ["Si", 0.496, 0.4936, 0.9986], ["Si", 0.6639, 0.8311, 0.0005], ["Si", 0.4964, 0.9979, 0.0], ["Si", 0.6677, 0.3322, 0.0002], ["Si", 0.834, 0.6699, 0.9976], ["Si", 0.8352, 0.1639, 0.9996], ["C", 0.165, 0.6656, 0.0143], ["C", 0.333, 0.0009, 0.0142], ["C", 0.1681, 0.1654, 0.0146], ["C", 0.332, 0.4968, 0.0145], ["C", 0.497, 0.8313, 0.0141], ["C", 0.4997, 0.33, 0.0137], ["C", 0.6641, 0.6628, 0.013], ["C", 0.8325, 0.9976, 0.0148], ["C", 0.6668, 0.1639, 0.0137], ["C", 0.8333, 0.5019, 0.0133], ["C", 0.9981, 0.8317, 0.0151], ["C", 0.9996, 0.3316, 0.0142], ["Si", 0.1661, 0.6661, 0.0569], ["Si", 0.3337, 0.0009, 0.0568], ["Si", 0.1674, 0.1669, 0.0569], ["Si", 0.3333, 0.4994, 0.0567], ["Si", 0.4994, 0.833, 0.0567], ["Si", 0.4999, 0.3328, 0.0563], ["Si", 0.6662, 0.6656, 0.0559], ["Si", 0.8332, 0.9998, 0.057], ["Si", 0.6668, 0.1662, 0.0565], ["Si", 0.8333, 0.5008, 0.0562], ["Si", 0.999, 0.8326, 0.0571], ["Si", 0.9998, 0.3329, 0.0566], ["C", 0.1667, 0.5, 0.0708], ["C", 0.3333, 0.8333, 0.0708], ["C", 0.1667, 1.0, 0.0708], ["C", 0.3333, 0.3333, 0.0708], ["C", 0.5, 0.6667, 0.0708], ["C", 0.5, 0.1667, 0.0708], ["C", 0.6667, 0.5, 0.0708], ["C", 0.8333, 0.8333, 0.0708], ["C", 0.6667, 1.0, 0.0708], ["C", 0.8333, 0.3333, 0.0708], ["C", 0.0, 0.6667, 0.0708], ["C", 0.0, 0.1667, 0.0708], ["Si", 0.1667, 0.5, 0.1134], ["Si", 0.3333, 0.8333, 0.1134], ["Si", 0.1667, 1.0, 0.1134], ["Si", 0.3333, 0.3333, 0.1134], ["Si", 0.5, 0.6667, 0.1134], ["Si", 0.5, 0.1667, 0.1134], ["Si", 0.6667, 0.5, 0.1134], ["Si", 0.8333, 0.8333, 0.1134], ["Si", 0.6667, 1.0, 0.1134], ["Si", 0.8333, 0.3333, 0.1134], ["Si", 0.0, 0.6667, 0.1134], ["Si", 0.0, 0.1667, 0.1134], ["C", 0.1667, 0.6667, 0.1276], ["C", 0.3333, 0.0, 0.1276], ["C", 0.1667, 0.1667, 0.1276], ["C", 0.3333, 0.5, 0.1276], ["C", 0.5, 0.8333, 0.1276], ["C", 0.5, 0.3333, 0.1276], ["C", 0.6667, 0.6667, 0.1276], ["C", 0.8333, 0.0, 0.1276], ["C", 0.6667, 0.1667, 0.1276], ["C", 0.8333, 0.5, 0.1276], ["C", 0.0, 0.8333, 0.1276], ["C", 0.0, 0.3333, 0.1276], ["Si", 0.1667, 0.6667, 0.1701], ["Si", 0.3333, 0.0, 0.1701], ["Si", 0.1667, 0.1667, 0.1701], ["Si", 0.3333, 0.5, 0.1701], ["Si", 0.5, 0.8333, 0.1701], ["Si", 0.5, 0.3333, 0.1701], ["Si", 0.6667, 0.6667, 0.1701], ["Si", 0.8333, 0.0, 0.1701], ["Si", 0.6667, 0.1667, 0.1701], ["Si", 0.8333, 0.5, 0.1701], ["Si", 0.0, 0.8333, 0.1701], ["Si", 0.0, 0.3333, 0.1701], ["C", 1.0, 0.5, 0.1842], ["C", 0.1667, 0.8333, 0.1842], ["C", 0.0, 0.0, 0.1842], ["C", 0.1667, 0.3333, 0.1842], ["C", 0.3333, 0.6667, 0.1842], ["C", 0.3333, 0.1667, 0.1842], ["C", 0.5, 0.5, 0.1842], ["C", 0.6667, 0.8333, 0.1842], ["C", 0.5, 1.0, 0.1842], ["C", 0.6667, 0.3333, 0.1842], ["C", 0.8333, 0.6667, 0.1842], ["C", 0.8333, 0.1667, 0.1842], ["Si", 1.0, 0.5, 0.2268], ["Si", 0.1667, 0.8333, 0.2268], ["Si", 0.0, 0.0, 0.2268], ["Si", 0.1667, 0.3333, 0.2268], ["Si", 0.3333, 0.6667, 0.2268], ["Si", 0.3333, 0.1667, 0.2268], ["Si", 0.5, 0.5, 0.2268], ["Si", 0.6667, 0.8333, 0.2268], ["Si", 0.5, 1.0, 0.2268], ["Si", 0.6667, 0.3333, 0.2268], ["Si", 0.8333, 0.6667, 0.2268], ["Si", 0.8333, 0.1667, 0.2268], ["C", 0.1667, 0.6667, 0.241], ["C", 0.3333, 0.0, 0.241], ["C", 0.1667, 0.1667, 0.241], ["C", 0.3333, 0.5, 0.241], ["C", 0.5, 0.8333, 0.241], ["C", 0.5, 0.3333, 0.241], ["C", 0.6667, 0.6667, 0.241], ["C", 0.8333, 0.0, 0.241], ["C", 0.6667, 0.1667, 0.241], ["C", 0.8333, 0.5, 0.241], ["C", 0.0, 0.8333, 0.241], ["C", 0.0, 0.3333, 0.241], ["H", 0.1667, 0.6667, 0.2651], ["H", 0.3333, 0.0, 0.2651], ["H", 0.1667, 0.1667, 0.2651], ["H", 0.3333, 0.5, 0.2651], ["H", 0.5, 0.8333, 0.2651], ["H", 0.5, 0.3333, 0.2651], ["H", 0.6667, 0.6667, 0.2651], ["H", 0.8333, 0.0, 0.2651], ["H", 0.6667, 0.1667, 0.2651], ["H", 0.8333, 0.5, 0.2651], ["H", 0.0, 0.8333, 0.2651], ["H", 0.0, 0.3333, 0.2651], ["O", 0.6682, 0.5423, 0.7075], ["O", 0.1242, 0.3105, 0.8133], ["O", 0.6158, 0.8206, 0.7448], ["Be", 0.2988, 0.5138, 0.7189], ["O", 0.8946, 0.0345, 0.7544], ["Be", 0.3637, 0.3316, 0.9451], ["N", 0.2686, 0.1409, 0.8141], ["Ta", 0.6382, 0.3775, 0.7286], ["Ta", 0.495, 0.6872, 0.8252], ["Ta", 0.6644, 0.0002, 0.9422], ["Be", 0.4062, 0.5985, 0.6688], ["O", 0.8666, 0.6651, 0.8265], ["N", 0.9887, 0.9092, 0.8699], ["O", 0.3686, 0.7975, 0.8473], ["O", 0.5824, 0.0562, 0.8638], ["O", 0.7159, 0.7053, 0.9136], ["O", 0.3332, 0.1683, 0.961], ["Ta", 0.1612, 0.4782, 0.9421], ["N", 0.9491, 0.3033, 0.7442], ["Be", 0.2366, 0.0191, 0.6731], ["Be", 0.4527, 0.7505, 0.7283], ["Ta", 0.8619, 0.834, 0.8388], ["Be", 0.5556, 0.1558, 0.8851], ["Be", 0.8239, 0.2098, 0.7694], ["O", 0.8525, 0.7221, 0.766], ["O", 0.138, 0.3353, 0.6524], ["O", 0.5522, 0.2918, 0.8708], ["Ta", 0.8249, 0.3622, 0.9333], ["Be", 0.8857, 0.1279, 0.7252], ["Be", 0.6149, 0.9752, 0.7355], ["O", 0.8437, 0.1535, 0.6531], ["Ta", 0.6637, 0.6808, 0.6781], ["O", 0.3121, 0.373, 0.7184], ["O", 0.4898, 0.3425, 0.7603], ["N", 0.1473, 0.9743, 0.7057], ["Be", 0.4387, 0.2716, 0.8937], ["O", 0.009, 0.0016, 0.9646], ["N", 0.0007, 0.4892, 0.961], ["O", 0.0062, 0.0263, 0.655], ["O", 0.6813, 0.7813, 0.8571], ["O", 0.3495, 0.0477, 0.7561], ["Be", 0.694, 0.0192, 0.6686], ["N", 0.8308, 0.4094, 0.8499], ["N", 0.4866, 0.9923, 0.9603], ["O", 0.0231, 0.1233, 0.9134], ["N", 0.6603, 0.8385, 0.9619], ["O", 0.1455, 0.4782, 0.7027], ["Be", 0.6908, 0.1929, 0.7041], ["Be", 0.0048, 0.1807, 0.6657], ["O", 0.6837, 0.855, 0.6546], ["O", 0.5917, 0.9, 0.8148], ["Ta", 0.4313, 0.1749, 0.7924], ["O", 0.6922, 0.9403, 0.9026], ["N", 0.5083, 0.5446, 0.6533], ["Be", 0.2533, 0.6114, 0.7727], ["N", 0.0646, 0.6788, 0.877], ["O", 0.1648, 0.8526, 0.6576], ["O", 0.2943, 0.6246, 0.653], ["Be", 0.5083, 0.2131, 0.6719], ["O", 0.4524, 0.8988, 0.7252], ["Ta", 0.9314, 0.3193, 0.8384], ["Be", 0.0983, 0.8106, 0.6926], ["Be", 0.0436, 0.004, 0.9007], ["N", 0.0225, 0.1687, 0.7023], ["Be", 0.0198, 0.1438, 0.9487], ["N", 0.8151, 0.4998, 0.9094], ["N", 0.8393, 0.1518, 0.9604], ["O", 0.477, 0.4695, 0.9626], ["O", 0.4075, 0.1161, 0.9061], ["O", 0.3156, 0.5937, 0.8029], ["O", 0.6633, 0.3409, 0.6542], ["Be", 0.6913, 0.7998, 0.8923], ["O", 0.6934, 0.1763, 0.9104], ["O", 0.1221, 0.4869, 0.8485], ["Ta", 0.8586, 0.5161, 0.6746], ["Be", 0.9741, 0.2162, 0.8976], ["Be", 0.0172, 0.857, 0.9514], ["Be", 0.1737, 0.2158, 0.7187], ["Be", 0.1393, 0.4837, 0.6669], ["O", 0.6035, 0.3586, 0.8121], ["N", 0.9978, 0.4964, 0.6531], ["O", 0.478, 0.6675, 0.6985], ["O", 0.1032, 0.9123, 0.918], ["O", 0.6662, 0.0883, 0.7622], ["N", 0.3553, 0.1618, 0.657], ["Ta", 0.7974, 0.8415, 0.7461], ["Be", 0.6579, 0.3489, 0.8455], ["O", 0.9983, 0.6513, 0.7055], ["N", 0.7845, 0.4515, 0.7611], ["N", 0.8493, 0.7051, 0.9592], ["N", 0.8138, 0.6611, 0.6549], ["O", 0.8257, 0.2105, 0.8044], ["Ta", 0.3213, 0.966, 0.9347], ["Be", 0.9018, 0.5322, 0.8775], ["O", 0.8817, 0.1693, 0.8679], ["O", 0.1615, 0.8507, 0.9653], ["O", 0.3376, 0.6155, 0.7454], ["O", 0.7259, 0.0663, 0.7063], ["Be", 0.2168, 0.041, 0.7386], ["N", 0.6117, 0.6348, 0.8001], ["Be", 0.4349, 0.0293, 0.7286], ["O", 0.9405, 0.9777, 0.8086], ["Be", 0.3613, 0.4727, 0.8885], ["O", 0.8387, 0.8507, 0.7046], ["N", 0.1635, 0.3158, 0.9606], ["O", 0.3722, 0.3551, 0.9082], ["Be", 0.0081, 0.0005, 0.6922], ["O", 0.3133, 0.8235, 0.9096], ["O", 0.1056, 0.6021, 0.768], ["Be", 0.7879, 0.6168, 0.926], ["Be", 0.2434, 0.47, 0.8294], ["Ta", 0.9627, 0.4924, 0.7403], ["O", 0.6844, 0.334, 0.9634], ["Ta", 0.1147, 0.1472, 0.795], ["Be", 0.345, 0.322, 0.7476], ["Ta", 0.2353, 0.6706, 0.8753], ["N", 0.5324, 0.1841, 0.7089], ["O", 0.5519, 0.0167, 0.6552], ["O", 0.9962, 0.3572, 0.912], ["Be", 0.7122, 0.0756, 0.8819], ["Be", 0.0483, 0.3245, 0.7147], ["Be", 0.502, 0.9541, 0.8376], ["Ta", 0.7326, 0.559, 0.7955], ["N", 0.8008, 0.3689, 0.706], ["Be", 0.6329, 0.0418, 0.7963], ["O", 0.5004, 0.0641, 0.8099], ["Be", 0.7314, 0.7521, 0.947], ["Be", 0.0561, 0.8175, 0.8871], ["N", 0.393, 0.5345, 0.8539], ["O", 0.3079, 0.6395, 0.9642], ["O", 0.2744, 0.5476, 0.9045], ["N", 0.1908, 0.1712, 0.7544]]}, "structure_after_r2scan": {"lattice_angstrom": [[9.228, 5.328, 0.0], [-9.228, 5.328, 0.0], [0.0, 0.0, 44.4]], "sites_fractional": [["Si", 0.0001, 0.4996, 0.6146], ["Si", 0.1682, 0.8369, 0.6194], ["Si", 0.0023, 0.004, 0.618], ["Si", 0.1652, 0.3334, 0.6157], ["Si", 0.3264, 0.6613, 0.6162], ["Si", 0.3388, 0.168, 0.6197], ["Si", 0.5002, 0.5047, 0.6158], ["Si", 0.6692, 0.8374, 0.6165], ["Si", 0.5081, 0.003, 0.6195], ["Si", 0.6647, 0.3342, 0.6163], ["Si", 0.8319, 0.6694, 0.6161], ["Si", 0.8362, 0.1685, 0.6161], ["C", 0.1659, 0.6705, 0.603], ["C", 0.337, 0.9993, 0.6046], ["C", 0.1698, 0.1677, 0.6038], ["C", 0.3315, 0.499, 0.6018], ["C", 0.4982, 0.8313, 0.6045], ["C", 0.5002, 0.3362, 0.6032], ["C", 0.6682, 0.6712, 0.602], ["C", 0.8351, 0.0013, 0.6025], ["C", 0.6691, 0.1695, 0.603], ["C", 0.8322, 0.5015, 0.6028], ["C", 0.0018, 0.8362, 0.6044], ["C", 0.9997, 0.3334, 0.6013], ["Si", 0.167, 0.6683, 0.5605], ["Si", 0.3341, 0.9993, 0.5616], ["Si", 0.1676, 0.1667, 0.561], ["Si", 0.3328, 0.4993, 0.56], ["Si", 0.4993, 0.8329, 0.561], ["Si", 0.4994, 0.3333, 0.5607], ["Si", 0.6672, 0.6678, 0.56], ["Si", 0.8338, 0.9999, 0.5603], ["Si", 0.6668, 0.1671, 0.5606], ["Si", 0.8327, 0.4999, 0.5602], ["Si", 0.0007, 0.8343, 0.561], ["Si", 0.9995, 0.3328, 0.5597], ["C", 0.1667, 0.5, 0.5465], ["C", 0.3333, 0.8333, 0.5465], ["C", 0.1667, 1.0, 0.5465], ["C", 0.3333, 0.3333, 0.5465], ["C", 0.5, 0.6667, 0.5465], ["C", 0.5, 0.1667, 0.5465], ["C", 0.6667, 0.5, 0.5465], ["C", 0.8333, 0.8333, 0.5465], ["C", 0.6667, 1.0, 0.5465], ["C", 0.8333, 0.3333, 0.5465], ["C", 0.0, 0.6667, 0.5465], ["C", 0.0, 0.1667, 0.5465], ["Si", 0.1667, 0.5, 0.5038], ["Si", 0.3333, 0.8333, 0.5038], ["Si", 0.1667, 1.0, 0.5038], ["Si", 0.3333, 0.3333, 0.5038], ["Si", 0.5, 0.6667, 0.5038], ["Si", 0.5, 0.1667, 0.5038], ["Si", 0.6667, 0.5, 0.5038], ["Si", 0.8333, 0.8333, 0.5038], ["Si", 0.6667, 1.0, 0.5038], ["Si", 0.8333, 0.3333, 0.5038], ["Si", 0.0, 0.6667, 0.5038], ["Si", 0.0, 0.1667, 0.5038], ["C", 0.1667, 0.6667, 0.4896], ["C", 0.3333, 0.0, 0.4896], ["C", 0.1667, 0.1667, 0.4896], ["C", 0.3333, 0.5, 0.4896], ["C", 0.5, 0.8333, 0.4896], ["C", 0.5, 0.3333, 0.4896], ["C", 0.6667, 0.6667, 0.4896], ["C", 0.8333, 0.0, 0.4896], ["C", 0.6667, 0.1667, 0.4896], ["C", 0.8333, 0.5, 0.4896], ["C", 0.0, 0.8333, 0.4896], ["C", 0.0, 0.3333, 0.4896], ["Si", 0.1667, 0.6667, 0.4471], ["Si", 0.3333, 0.0, 0.4471], ["Si", 0.1667, 0.1667, 0.4471], ["Si", 0.3333, 0.5, 0.4471], ["Si", 0.5, 0.8333, 0.4471], ["Si", 0.5, 0.3333, 0.4471], ["Si", 0.6667, 0.6667, 0.4471], ["Si", 0.8333, 0.0, 0.4471], ["Si", 0.6667, 0.1667, 0.4471], ["Si", 0.8333, 0.5, 0.4471], ["Si", 0.0, 0.8333, 0.4471], ["Si", 0.0, 0.3333, 0.4471], ["C", 1.0, 0.5, 0.433], ["C", 0.1667, 0.8333, 0.433], ["C", 0.0, 0.0, 0.433], ["C", 0.1667, 0.3333, 0.433], ["C", 0.3333, 0.6667, 0.433], ["C", 0.3333, 0.1667, 0.433], ["C", 0.5, 0.5, 0.433], ["C", 0.6667, 0.8333, 0.433], ["C", 0.5, 1.0, 0.433], ["C", 0.6667, 0.3333, 0.433], ["C", 0.8333, 0.6667, 0.433], ["C", 0.8333, 0.1667, 0.433], ["Si", 1.0, 0.5, 0.3904], ["Si", 0.1667, 0.8333, 0.3904], ["Si", 0.0, 0.0, 0.3904], ["Si", 0.1667, 0.3333, 0.3904], ["Si", 0.3333, 0.6667, 0.3904], ["Si", 0.3333, 0.1667, 0.3904], ["Si", 0.5, 0.5, 0.3904], ["Si", 0.6667, 0.8333, 0.3904], ["Si", 0.5, 1.0, 0.3904], ["Si", 0.6667, 0.3333, 0.3904], ["Si", 0.8333, 0.6667, 0.3904], ["Si", 0.8333, 0.1667, 0.3904], ["C", 0.1667, 0.6667, 0.3762], ["C", 0.3333, 0.0, 0.3762], ["C", 0.1667, 0.1667, 0.3762], ["C", 0.3333, 0.5, 0.3762], ["C", 0.5, 0.8333, 0.3762], ["C", 0.5, 0.3333, 0.3762], ["C", 0.6667, 0.6667, 0.3762], ["C", 0.8333, 0.0, 0.3762], ["C", 0.6667, 0.1667, 0.3762], ["C", 0.8333, 0.5, 0.3762], ["C", 0.0, 0.8333, 0.3762], ["C", 0.0, 0.3333, 0.3762], ["H", 0.1667, 0.6667, 0.3521], ["H", 0.3333, 0.0, 0.3521], ["H", 0.1667, 0.1667, 0.3521], ["H", 0.3333, 0.5, 0.3521], ["H", 0.5, 0.8333, 0.3521], ["H", 0.5, 0.3333, 0.3521], ["H", 0.6667, 0.6667, 0.3521], ["H", 0.8333, 0.0, 0.3521], ["H", 0.6667, 0.1667, 0.3521], ["H", 0.8333, 0.5, 0.3521], ["H", 0.0, 0.8333, 0.3521], ["H", 0.0, 0.3333, 0.3521], ["Si", 0.9975, 0.4976, 0.0], ["Si", 0.1655, 0.8333, 0.0025], ["Si", 0.0009, 0.9992, 0.0017], ["Si", 0.1651, 0.3288, 0.001], ["Si", 0.3296, 0.6614, 0.001], ["Si", 0.3342, 0.1676, 0.9989], ["Si", 0.4973, 0.4949, 0.999], ["Si", 0.664, 0.8314, 0.0005], ["Si", 0.4959, 0.9979, 0.0003], ["Si", 0.6671, 0.3325, 0.0005], ["Si", 0.8342, 0.6698, 0.9978], ["Si", 0.8318, 0.1639, 0.0001], ["C", 0.1647, 0.6655, 0.0143], ["C", 0.3325, 0.001, 0.0143], ["C", 0.1679, 0.1652, 0.0147], ["C", 0.3323, 0.4969, 0.0145], ["C", 0.4965, 0.8309, 0.014], ["C", 0.5, 0.331, 0.014], ["C", 0.6645, 0.6637, 0.0131], ["C", 0.8331, 0.9982, 0.0145], ["C", 0.6647, 0.1643, 0.0142], ["C", 0.833, 0.5015, 0.0134], ["C", 0.9986, 0.8321, 0.015], ["C", 0.9987, 0.3312, 0.0144], ["Si", 0.166, 0.666, 0.0569], ["Si", 0.3337, 0.001, 0.0569], ["Si", 0.1674, 0.1667, 0.0569], ["Si", 0.3333, 0.4993, 0.0567], ["Si", 0.4992, 0.8327, 0.0567], ["Si", 0.4999, 0.3327, 0.0565], ["Si", 0.6663, 0.6656, 0.056], ["Si", 0.8334, 0.9998, 0.0568], ["Si", 0.6662, 0.1661, 0.0566], ["Si", 0.8333, 0.5008, 0.0562], ["Si", 0.999, 0.8326, 0.0571], ["Si", 0.9994, 0.3326, 0.0567], ["C", 0.1667, 0.5, 0.0708], ["C", 0.3333, 0.8333, 0.0708], ["C", 0.1667, 1.0, 0.0708], ["C", 0.3333, 0.3333, 0.0708], ["C", 0.5, 0.6667, 0.0708], ["C", 0.5, 0.1667, 0.0708], ["C", 0.6667, 0.5, 0.0708], ["C", 0.8333, 0.8333, 0.0708], ["C", 0.6667, 1.0, 0.0708], ["C", 0.8333, 0.3333, 0.0708], ["C", 0.0, 0.6667, 0.0708], ["C", 0.0, 0.1667, 0.0708], ["Si", 0.1667, 0.5, 0.1134], ["Si", 0.3333, 0.8333, 0.1134], ["Si", 0.1667, 1.0, 0.1134], ["Si", 0.3333, 0.3333, 0.1134], ["Si", 0.5, 0.6667, 0.1134], ["Si", 0.5, 0.1667, 0.1134], ["Si", 0.6667, 0.5, 0.1134], ["Si", 0.8333, 0.8333, 0.1134], ["Si", 0.6667, 1.0, 0.1134], ["Si", 0.8333, 0.3333, 0.1134], ["Si", 0.0, 0.6667, 0.1134], ["Si", 0.0, 0.1667, 0.1134], ["C", 0.1667, 0.6667, 0.1276], ["C", 0.3333, 0.0, 0.1276], ["C", 0.1667, 0.1667, 0.1276], ["C", 0.3333, 0.5, 0.1276], ["C", 0.5, 0.8333, 0.1276], ["C", 0.5, 0.3333, 0.1276], ["C", 0.6667, 0.6667, 0.1276], ["C", 0.8333, 0.0, 0.1276], ["C", 0.6667, 0.1667, 0.1276], ["C", 0.8333, 0.5, 0.1276], ["C", 0.0, 0.8333, 0.1276], ["C", 0.0, 0.3333, 0.1276], ["Si", 0.1667, 0.6667, 0.1701], ["Si", 0.3333, 0.0, 0.1701], ["Si", 0.1667, 0.1667, 0.1701], ["Si", 0.3333, 0.5, 0.1701], ["Si", 0.5, 0.8333, 0.1701], ["Si", 0.5, 0.3333, 0.1701], ["Si", 0.6667, 0.6667, 0.1701], ["Si", 0.8333, 0.0, 0.1701], ["Si", 0.6667, 0.1667, 0.1701], ["Si", 0.8333, 0.5, 0.1701], ["Si", 0.0, 0.8333, 0.1701], ["Si", 0.0, 0.3333, 0.1701], ["C", 1.0, 0.5, 0.1842], ["C", 0.1667, 0.8333, 0.1842], ["C", 0.0, 0.0, 0.1842], ["C", 0.1667, 0.3333, 0.1842], ["C", 0.3333, 0.6667, 0.1842], ["C", 0.3333, 0.1667, 0.1842], ["C", 0.5, 0.5, 0.1842], ["C", 0.6667, 0.8333, 0.1842], ["C", 0.5, 1.0, 0.1842], ["C", 0.6667, 0.3333, 0.1842], ["C", 0.8333, 0.6667, 0.1842], ["C", 0.8333, 0.1667, 0.1842], ["Si", 1.0, 0.5, 0.2268], ["Si", 0.1667, 0.8333, 0.2268], ["Si", 0.0, 0.0, 0.2268], ["Si", 0.1667, 0.3333, 0.2268], ["Si", 0.3333, 0.6667, 0.2268], ["Si", 0.3333, 0.1667, 0.2268], ["Si", 0.5, 0.5, 0.2268], ["Si", 0.6667, 0.8333, 0.2268], ["Si", 0.5, 1.0, 0.2268], ["Si", 0.6667, 0.3333, 0.2268], ["Si", 0.8333, 0.6667, 0.2268], ["Si", 0.8333, 0.1667, 0.2268], ["C", 0.1667, 0.6667, 0.241], ["C", 0.3333, 0.0, 0.241], ["C", 0.1667, 0.1667, 0.241], ["C", 0.3333, 0.5, 0.241], ["C", 0.5, 0.8333, 0.241], ["C", 0.5, 0.3333, 0.241], ["C", 0.6667, 0.6667, 0.241], ["C", 0.8333, 0.0, 0.241], ["C", 0.6667, 0.1667, 0.241], ["C", 0.8333, 0.5, 0.241], ["C", 0.0, 0.8333, 0.241], ["C", 0.0, 0.3333, 0.241], ["H", 0.1667, 0.6667, 0.2651], ["H", 0.3333, 0.0, 0.2651], ["H", 0.1667, 0.1667, 0.2651], ["H", 0.3333, 0.5, 0.2651], ["H", 0.5, 0.8333, 0.2651], ["H", 0.5, 0.3333, 0.2651], ["H", 0.6667, 0.6667, 0.2651], ["H", 0.8333, 0.0, 0.2651], ["H", 0.6667, 0.1667, 0.2651], ["H", 0.8333, 0.5, 0.2651], ["H", 0.0, 0.8333, 0.2651], ["H", 0.0, 0.3333, 0.2651], ["O", 0.6637, 0.5471, 0.7095], ["O", 0.1395, 0.3073, 0.8141], ["O", 0.6206, 0.8198, 0.7438], ["Be", 0.3095, 0.5183, 0.7183], ["O", 0.9002, 0.0333, 0.7544], ["Be", 0.3834, 0.335, 0.9451], ["N", 0.2691, 0.1306, 0.8142], ["Ta", 0.6383, 0.3774, 0.7281], ["Ta", 0.4969, 0.6799, 0.8258], ["Ta", 0.6607, 0.9981, 0.9417], ["Be", 0.4066, 0.5975, 0.6684], ["O", 0.8728, 0.6607, 0.826], ["N", 0.9845, 0.8982, 0.8696], ["O", 0.3768, 0.7939, 0.8482], ["O", 0.5872, 0.0566, 0.8625], ["O", 0.7144, 0.7022, 0.9137], ["O", 0.3368, 0.1732, 0.9611], ["Ta", 0.1579, 0.4735, 0.9421], ["N", 0.9483, 0.2993, 0.7429], ["Be", 0.2357, 0.017, 0.6728], ["Be", 0.4547, 0.7489, 0.7284], ["Ta", 0.8595, 0.8252, 0.8381], ["Be", 0.5577, 0.1529, 0.8847], ["Be", 0.8261, 0.2102, 0.7693], ["O", 0.8512, 0.7173, 0.766], ["O", 0.1406, 0.3346, 0.6525], ["O", 0.5526, 0.2881, 0.8706], ["Ta", 0.82, 0.3573, 0.9338], ["Be", 0.8905, 0.1288, 0.7251], ["Be", 0.6206, 0.9751, 0.7342], ["O", 0.8459, 0.1532, 0.6532], ["Ta", 0.6647, 0.6784, 0.678], ["O", 0.3154, 0.3725, 0.7192], ["O", 0.4916, 0.339, 0.7605], ["N", 0.1484, 0.9714, 0.7056], ["Be", 0.4395, 0.2665, 0.8934], ["O", 0.0163, 0.0021, 0.9643], ["N", 0.999, 0.4855, 0.9611], ["O", 0.0091, 0.0258, 0.655], ["O", 0.6807, 0.7792, 0.8571], ["O", 0.3506, 0.0424, 0.7553], ["Be", 0.6956, 0.0185, 0.6682], ["N", 0.8314, 0.4059, 0.8511], ["N", 0.483, 0.989, 0.9605], ["O", 0.039, 0.1263, 0.9121], ["N", 0.6606, 0.8391, 0.9618], ["O", 0.1496, 0.4791, 0.7028], ["Be", 0.6955, 0.1951, 0.7031], ["Be", 0.0081, 0.18, 0.6656], ["O", 0.6822, 0.8536, 0.6549], ["O", 0.5927, 0.8925, 0.8136], ["Ta", 0.4304, 0.1683, 0.7919], ["O", 0.6984, 0.9418, 0.902], ["N", 0.5097, 0.5438, 0.6534], ["Be", 0.2543, 0.6056, 0.7732], ["N", 0.0684, 0.6733, 0.8779], ["O", 0.1641, 0.8501, 0.6573], ["O", 0.2955, 0.6244, 0.6528], ["Be", 0.5093, 0.2071, 0.6715], ["O", 0.4565, 0.8977, 0.7251], ["Ta", 0.9366, 0.3215, 0.8391], ["Be", 0.0981, 0.8078, 0.6921], ["Be", 0.0443, 0.9975, 0.8994], ["N", 0.027, 0.1675, 0.7023], ["Be", 0.0614, 0.1473, 0.9469], ["N", 0.8172, 0.4991, 0.9101], ["N", 0.8184, 0.1538, 0.9613], ["O", 0.4848, 0.4744, 0.9628], ["O", 0.4053, 0.1107, 0.9057], ["O", 0.3186, 0.5888, 0.8034], ["O", 0.6643, 0.3386, 0.6542], ["Be", 0.6957, 0.8009, 0.8921], ["O", 0.6894, 0.1733, 0.9098], ["O", 0.1276, 0.4857, 0.8486], ["Ta", 0.8604, 0.5121, 0.6734], ["Be", 0.9754, 0.2118, 0.8977], ["Be", 0.0174, 0.8531, 0.9513], ["Be", 0.1784, 0.2155, 0.7188], ["Be", 0.1421, 0.4826, 0.6669], ["O", 0.6056, 0.3482, 0.8119], ["N", 0.001, 0.4933, 0.653], ["O", 0.4699, 0.6591, 0.699], ["O", 0.1011, 0.9061, 0.9175], ["O", 0.6687, 0.0834, 0.7624], ["N", 0.3561, 0.1599, 0.6572], ["Ta", 0.8022, 0.8405, 0.7456], ["Be", 0.6587, 0.3418, 0.8453], ["O", 0.9984, 0.6484, 0.7049], ["N", 0.7849, 0.4458, 0.7605], ["N", 0.8494, 0.705, 0.9593], ["N", 0.8132, 0.6592, 0.6553], ["O", 0.8528, 0.2359, 0.803], ["Ta", 0.3205, 0.9603, 0.9343], ["Be", 0.9034, 0.528, 0.8783], ["O", 0.8841, 0.1659, 0.8682], ["O", 0.1619, 0.849, 0.9652], ["O", 0.3409, 0.6149, 0.7461], ["O", 0.7299, 0.0675, 0.706], ["Be", 0.2175, 0.0368, 0.7384], ["N", 0.6158, 0.6261, 0.8016], ["Be", 0.4365, 0.0274, 0.7277], ["O", 0.9439, 0.9713, 0.8087], ["Be", 0.3642, 0.4696, 0.8892], ["O", 0.8438, 0.8522, 0.7042], ["N", 0.1612, 0.3144, 0.9613], ["O", 0.3804, 0.3549, 0.9086], ["Be", 0.0098, 0.9998, 0.692], ["O", 0.3187, 0.82, 0.9097], ["O", 0.1062, 0.5961, 0.7683], ["Be", 0.7882, 0.6157, 0.9264], ["Be", 0.2475, 0.4647, 0.8297], ["Ta", 0.9666, 0.4903, 0.7397], ["O", 0.6821, 0.3367, 0.9636], ["Ta", 0.1171, 0.1427, 0.795], ["Be", 0.348, 0.3215, 0.7482], ["Ta", 0.2388, 0.6661, 0.8754], ["N", 0.536, 0.1832, 0.7086], ["O", 0.5536, 0.0182, 0.6552], ["O", 0.9925, 0.3504, 0.9126], ["Be", 0.7159, 0.0747, 0.8813], ["Be", 0.0548, 0.3244, 0.7143], ["Be", 0.506, 0.9497, 0.8371], ["Ta", 0.7378, 0.5519, 0.7954], ["N", 0.802, 0.3715, 0.7055], ["Be", 0.6003, 0.0085, 0.7923], ["O", 0.4882, 0.0448, 0.8086], ["Be", 0.7271, 0.7476, 0.9472], ["Be", 0.0547, 0.8103, 0.8868], ["N", 0.3953, 0.5282, 0.8544], ["O", 0.3036, 0.6342, 0.9643], ["O", 0.2728, 0.5398, 0.9043], ["N", 0.1959, 0.1689, 0.7547]]}, "definitions": "The barrier for holes is the channel's valence edge less the insulator's, and that for electrons is the insulator's conduction edge less the channel's. By our own rule, the glass's valence edge passes over one filled level for every 20 anions, which in oxides usually puts it 0.2 to 0.7 eV under the highest, and with nitrogen can put it further. Its conduction edge passes over up to as many empty levels that are spread over fewer than ten atoms.", "run_times": ["r²SCAN and HSE06 on the channel's crystal (8 atoms): 8 s on 16 vCPUs (Intel Xeon).", "melt, quench and vibrations of the glass with PET-MAD, 6 runs (129 atoms): 2,980 to 4,821 s each on 4 vCPUs (AMD EPYC).", "r²SCAN relaxation of the glass in the DFT code, 6 runs (129 atoms): 177 to 605 s each on 16 vCPUs (AMD EPYC, Intel Xeon).", "levels of the glass in the DFT code, once with HSE06 and twice with dielectric-dependent PBE0, 6 runs (129 atoms): 220 to 922 s each on 16 vCPUs (AMD EPYC, Intel Xeon).", "melt and quench of the insulator on the channel with PET-MAD, 10 runs (300 atoms): 934 to 1,247 s each on 16 vCPUs (AMD EPYC, Intel Xeon).", "r²SCAN relaxation of the stack in the DFT code, 10 runs (396 atoms): 188 to 365 s each on 16 vCPUs (AMD EPYC, Intel Xeon)."]}